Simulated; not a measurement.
{"formula": "SrIn2O4", "space_group": "Pnma", "property": "core-level binding energy in X-ray photoemission", "of": {"line": "O 1s"}, "method": {"name": "HSE06 without the valence electrons' spin–orbit coupling, with a core electron taken out of one atom in a supercell of 84 atoms, and the valence electrons relaxed (ΔSCF)", "program": "dft", "known_error": "In our tests without moments, this calculation in HSE06 missed 25 measured lines of B to Ti by 0.45 eV on average, mostly on the low side."}, "notes": ["The hole leaves the supercell charged. The DFT code adds 0.47 eV for its periodic images, with the electrons' permittivity of 4.1 to 4.3 that it gives in r²SCAN.", "Counted from the valence band's top, an energy tells as much of that top as of the atom's charge, and a spectrum that is counted from the Fermi level would lie higher.", "The sites of O are numbered as the structure lists them, and a value without a site is the mean over its atoms.", "The energies are the calculation's own, with no measured line to set their scale. In the supercell, the DFT code's search for a lower state of the electrons was off. Satellites, vibrations and surfaces are left out.", "The remaining notes are on the crystal's structure and ground state.", "The gap in r²SCAN is typically 20 to 30% too narrow, by our tests."], "structure": {"cell": {"a": 9.85, "b": 3.276, "c": 11.531}, "sites": [["Sr", "4c", 0.2442, 0.25, 0.1526], ["In", "4c", 0.0695, 0.25, 0.3887], ["In", "4c", 0.0812, 0.25, 0.8939], ["O", "4c", 0.0805, 0.25, 0.5745], ["O", "4c", 0.2933, 0.25, 0.8334], ["O", "4c", 0.3792, 0.25, 0.5211], ["O", "4c", 0.4774, 0.25, 0.2828]], "relaxed_in": "r²SCAN", "starting_structure": "a measured one from the Crystallography Open Database"}, "values": {"binding_energy_from_the_valence_band_top_eV": 526.26, "binding_energy_from_the_valence_band_top_by_site_eV": {"O1": 526.23, "O2": 526.48, "O3": 526.12, "O4": 526.21}, "counted_from": "the valence band's top"}, "ground_state": {"method": "r²SCAN", "program": "dft", "energy_above_hull_meV_per_atom": 0, "magnetic_order": "none"}, "notes_on_the_results": {"notes": ["The same calculation in plain r²SCAN gives a mean of 527.64 eV. Part of that difference is the core's own, and alike in all of the element's crystals."]}, "run_times": {"this_property": ["HSE06 single point (28 atoms, 12 k-points): 48 s on 16 vCPUs (AMD EPYC).", "r²SCAN DFPT permittivity and Born charges with their ground state (28 atoms, 60 k-points, 160-point k-mesh for the field's response in a reduced basis): 5.1 min on 16 vCPUs (Intel Xeon).", "pydefect, image-charge correction: 2 s on 4 vCPUs (Intel Xeon).", "HSE06 ΔSCF core-level binding energy from a ground state and a spin-polarised core-hole run, 4 runs (84 atoms, 4 k-points): 19 to 41 min each on 32 vCPUs, summing to 2.1 h.", "r²SCAN single point (28 atoms, 12 k-points): 7 s on 4 vCPUs (AMD EPYC).", "r²SCAN ΔSCF core-level binding energy from a ground state and a spin-polarised core-hole run, 4 runs (84 atoms, 4 k-points): 41 to 42 s each on 16 vCPUs (AMD EPYC), summing to 2.8 min.", "Together these used 69 vCPU-hours."]}}